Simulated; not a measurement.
{"formula": "Pd8Sb2Te", "space_group": "C2/m", "property": "orbital make-up of the electronic states", "method": {"name": "r²SCAN, with Löwdin's projections of the states", "program": "our DFT code", "known_error": "In our tests on 61 crystals, our DFT code and VASP agreed within 0.05 eV on a centre and 1 point on a share nine times in ten, but another choice of orbitals often changes a share by 10 to 60% of itself, and typically moves a centre by 0.1 eV, or by 0.3 for an early metal's d and 0.7 for a metal's p."}, "notes": ["Our DFT code projects the states on free atoms' orbitals, made orthogonal by Löwdin's method, and our own script averages over energy, so counts and shares are approximate.", "A shell's centre is the mean energy of the middle 80% of its filled states, over all its element's atoms, and its marks are the means around their 10% and 90% points. Its count includes its share of the bonds, so a formally empty shell has one too.", "Energies are from the Fermi level, and states are counted down to −12 eV, or −17 for Sb 5s, Sb 5p, Te 5s and Te 5p. A shell may have gaps between its marks, so its centre is a mean and needn't be a level. Weight in a distant band can pull a mark far out, and the centre too.", "Densities of states are of both spins, and are converged to about 5%, except beside narrow peaks and in dips. Those at the Fermi level are averaged over about 0.1 eV, so beside a steep edge they take in its tail.", "The rest of the states lies in shells that aren't named, such as most elements' outer s, or in no orbital, as between the atoms. Most metals' empty p shells aren't projected on, so their neighbours' counts and shares take in part of that weight.", "These states are calculated without spin–orbit coupling, which would split Sb 5p and Te 5p."], "values": {"filled_shells": {"Pd 4d": {"electrons_per_atom": 9.4, "centre_eV": -3.02, "lower_mark_eV": -5.1, "upper_mark_eV": -1.4}, "Sb 5s": {"electrons_per_atom": 1.5, "centre_eV": -10.55, "lower_mark_eV": -11.5, "upper_mark_eV": -3.7}, "Sb 5p": {"electrons_per_atom": 3.2, "centre_eV": -4.62, "lower_mark_eV": -6.5, "upper_mark_eV": -0.9}, "Te 5s": {"electrons_per_atom": 1.7, "centre_eV": -12.76, "lower_mark_eV": -13.4, "upper_mark_eV": -5.1}, "Te 5p": {"electrons_per_atom": 4.0, "centre_eV": -5.1, "lower_mark_eV": -6.7, "upper_mark_eV": -1.0}}, "states_at_the_fermi_level_per_eV_per_atom": 0.38, "mean_states_per_eV_per_atom_in_ranges_from_the_fermi_level": {"−1.5 to 0 eV": 0.65, "−0.3 to 0 eV": 0.36, "0 to 0.3 eV": 0.4, "0 to 1.5 eV": 0.38}, "shares_at_the_fermi_level_percent": {"Pd 4d": 52, "Sb 5p": 19, "Te 5p": 12, "Sb 5s": 3, "Te 5s": 2, "the rest": 12}, "states_at_the_fermi_level_per_eV_per_atom_of_its_element": {"Pd 4d": 0.27, "Sb 5s": 0.065, "Sb 5p": 0.4, "Te 5s": 0.079, "Te 5p": 0.51}}, "structure": {"cell": {"a": 14.711, "b": 4.267, "c": 6.455, "beta": 111.66}, "sites": [["Pd", "4i", 0.0951, 0, 0.4476], ["Pd", "4i", 0.1685, 0, 0.9323], ["Pd", "4i", 0.3164, 0, 0.7353], ["Pd", "4i", 0.4755, 0, 0.2447], ["Sb", "4i", 0.3134, 0, 0.3236], ["Te", "2a", 0, 0, 0]], "relaxed_in": "r²SCAN", "starting_structure": "a calculated one from the Alexandria database"}, "ground_state": {"method": "r²SCAN", "program": "our DFT code", "energy_above_hull_meV_per_atom": 39, "magnetic_order": "none"}, "notes_on_the_results": {"notes": ["Within 1.5 eV of the Fermi level the density of states, per eV and atom and averaged over about 0.1 eV, is highest (1.33) at the lower end of that range. Within 1.5 eV of the Fermi level it is lowest (0.29) at the upper end of that range."]}, "run_times": {"this_property": ["Our DFT code, r²SCAN single point with density of states (11 atoms, 486 k-points, 2,816-point k-mesh for the density of states): 65 s on 16 vCPUs (AMD EPYC)."]}}